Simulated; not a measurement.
{"material": "amorphous Si₇₉Mg₂₁ oxynitride with 47% N", "family": "silicate glasses and oxynitrides", "design": {"base": "Si", "second": "Mg", "second_percent": 21, "third": null, "third_percent": 0, "fourth": null, "fourth_percent": 0, "nitrogen": 47}, "nominal_atomic_percent": {"Mg": 8.57, "N": 27.81, "O": 31.36, "Si": 32.25}, "method": "The learned potential PET-MAD-S 1.6 cooled 6 melts of about 101 atoms (starting temperature 3800 to 4200 K) at 83 to 93 K/ps, with its pressure corrected to DFT's, to 45% of their starting temperature, and then to 300 K in a few ps. r²SCAN+rVV10 then relaxed each glass's atoms and volume at 0 K. Springs kept the hot anions from pairing. So fast a quench leaves more disorder than a real glass has, and the composition may really crystallise or unmix. VASP then calculated the cells in r²SCAN+rVV10 at one k-point, without spin. A cell counts as relaxed if no force is over 0.15 eV/Å. A learned potential proposes how the ions follow a strain or a field, and directions in which it slides are pinned. That can leave one cell's modulus a fifth too high. The moduli are Voigt's averages, an upper bound. Neighbours are counted within 1.32 times the cation's usual distance to its three nearest anions, and their means are over the cations. The mean bond length averages each kind of bond's median. The formation energy is from the elements' crystals and molecules, whose runs had their own cutoff and k-meshes, with no correction. The electrons' responses are plain r²SCAN's. The spectrum is of independent electrons on a finer mesh, with the empty bands raised by HSE06's shift. Tauc's line is fitted where α is 30,000 to 200,000 per cm, and no gap is given where it ends well below the cells' lowest transitions. The index is at 633 nm, from ε∞ in a finite field, with that spectrum's dispersion.", "check_against_measurements": {"summary": "Against measurements on dense films and bulk glasses of oxides and oxynitrides, this method's mean error, and its root-mean-square error in a change, were: density 1% low and 5% (45 cases); Young's modulus 18% low and 21% (29 cases); index 1% high and 3% (34 cases); dielectric constant κ 3% low and 37% (76 cases); Tauc gap 13% low and 23% (31 cases, and 1 with no value). Over amorphous materials of all sorts, they were 1% high and 2% for 50 bond lengths, and 1% high and 13% for 53 coordination numbers. No formation energy or thermal conductivity was compared.", "properties": {"density": {"bar": "met", "least_change_taken_as_resolved": "12%"}, "Young's modulus": {"bar": "missed, with an error in a change of 21% (23% among films), against a bar of 11% and 64% for predicting no change", "least_change_taken_as_resolved": "26%"}, "refractive index": {"bar": "missed, with an error in a change of 4.1% among films, against a bar of 3.5% and 19% for predicting no change", "least_change_taken_as_resolved": "7%"}, "dielectric constant κ": {"bar": "missed, with an error in a change of 37% (45% among films), against a bar of 15% and 90% for predicting no change", "least_change_taken_as_resolved": "45%"}, "Tauc gap": {"bar": "missed, with an error in a change of 23%, against a bar of 9% and 39% for predicting no change", "least_change_taken_as_resolved": "26%"}, "mean bond length": {"bar": "missed, with an error in a change of 2.7% among films, against a bar of 2% and 22% for predicting no change", "least_change_taken_as_resolved": "4%"}, "mean coordination number": {"bar": "missed, with an error in a change of 13% (15% among films), against a bar of 10% and 69% for predicting no change", "least_change_taken_as_resolved": "17%"}}}, "density_g_per_cm3": {"mean": 2.779, "standard_error": 0.039, "cells": 6}, "youngs_modulus_gpa": {"mean": 144.695, "standard_error": 6.816, "cells": 6}, "refractive_index": {"mean": 1.772, "standard_error": 0.011, "cells": 4}, "static_dielectric_constant": {"mean": 7.379, "standard_error": 0.388, "cells": 4}, "tauc_gap_ev": {"mean": 4.977, "standard_error": 0.065, "cells": 4}, "mean_coordination": {"mean": 4.15, "standard_error": 0.035, "cells": 6}, "mean_bond_length_angstrom": {"mean": 1.783, "standard_error": 0.005, "cells": 6}, "formation_energy_ev_per_atom": {"mean": -2.015, "standard_error": 0.007, "cells": 6}, "reuss_lower_bound_on_youngs_modulus_gpa": 133.875, "neighbours": {"Mg": {"N": {"number": 2.135, "median_distance_angstrom": 2.108}, "O": {"number": 2.538, "median_distance_angstrom": 2.081}}, "N": {"Mg": {"number": 0.661, "median_distance_angstrom": 2.108}, "Si": {"number": 2.577, "median_distance_angstrom": 1.721}}, "O": {"Mg": {"number": 0.695, "median_distance_angstrom": 2.081}, "Si": {"number": 1.837, "median_distance_angstrom": 1.645}}, "Si": {"N": {"number": 2.221, "median_distance_angstrom": 1.721}, "O": {"number": 1.79, "median_distance_angstrom": 1.645}}}, "spectrum": {"note": "Near and below the gap it includes the defect states that so fast a quench leaves.", "photon_energy_ev": [4.0, 4.5, 5.0, 5.5, 6.0, 6.5, 7.0, 7.5, 8.0], "epsilon_2": [0.001, 0.015, 0.057, 0.101, 0.287, 0.452, 0.753, 1.091, 1.584]}, "notes_on_the_results": {"remarks": ["HSE06's highest filled and lowest empty levels at Γ, which may be a defect's, lie 3.98, 4.37, 4.20, 4.33 eV apart in the cells. It puts the six levels on each side of the gap 0.95 eV further apart, on average, than r²SCAN does.", "Tauc's line is fitted to the cells' mean r²SCAN spectrum of independent electrons, raised by that much, where α is 30,000 to 200,000 cm⁻¹. α first reaches 10,000 cm⁻¹ at 5.25 eV and 100,000 cm⁻¹ at 6.80 eV.", "The cells' own indices are 1.741, 1.776, 1.775, 1.794, and those cells' mean density is 2.806 g/cm³."]}, "run_times": ["melt and quench on the learned potential PET-MAD-S 1.6 (with VASP's single points, to correct its pressure), 6 runs (100 to 103 atoms): 6,706 to 8,134 s each on 4 vCPUs (AMD EPYC).", "r²SCAN+rVV10 relaxation in VASP, 6 runs (100 to 103 atoms): 163 to 533 s each on 16 vCPUs (AMD EPYC, Intel Xeon).", "r²SCAN response to a field in VASP, 4 runs (100 to 101 atoms): 444 to 1,117 s each on 16 vCPUs (AMD EPYC, Intel Xeon).", "r²SCAN+rVV10 force constants in VASP, 4 runs (100 to 101 atoms): 375 to 591 s each on 16 vCPUs (AMD EPYC, Intel Xeon).", "r²SCAN+rVV10 elastic constants in VASP, 6 runs (100 to 103 atoms): 664 to 1,232 s each on 16 vCPUs (AMD EPYC).", "HSE06 levels in VASP, 4 runs (100 to 101 atoms): 73 to 188 s each on 16 vCPUs (AMD EPYC, Intel Xeon).", "r²SCAN optical spectrum in VASP, 4 runs (100 to 101 atoms): 507 to 1,171 s each on 16 vCPUs (AMD EPYC, Intel Xeon)."]}